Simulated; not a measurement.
{"formula": "LaAm5N6", "space_group": "C2/m", "property": "relaxed structure and formation energy", "method": {"name": "r²SCAN", "program": "dft", "known_error": "On compounds of Pa to Cm in our tests, with or without rVV10, it missed over 50 measured formation enthalpies by 0.07 to 0.08 eV per atom and 147 volumes by 2.2% on average."}, "notes": ["DFT took every step of the relaxation. No distortion of lower symmetry was looked for, except any that an order of spins or orbitals brings, so the crystal may be unstable against one.", "The values with spin–orbit coupling rest on a further run, with no atom moved and the spins started along c. All the others leave it out. With Pa to Cm we haven't tested the coupling's effect on the formation energy against measurement, and it can differ much between functionals and between programs.", "The hull is built from a list of measured and predicted phases of these elements, in the same method. Most of those were relaxed by a learned potential and then loosely by DFT, which in a few left the potential's cell as it was.", "In our tests the cohesive energies of Th to Cm missed by up to 1 eV per atom.", "The density takes Am's mass number as 243.", "The states at the Fermi level are averaged over about 0.1 eV.", "A label such as Am1 counts that element's sites, in the structure's order.", "Our list of phases has no other structure of this formula, so none was compared.", "Nearly all the compounds of Am from which the hull is built are copies of like elements' compounds, so a missing competing phase is likelier than usual.", "A partly filled 5f shell has several states in r²SCAN, and a calculation can end in one that is up to 0.1 eV per atom above the lowest, with another gap and another ranking of the magnetic orders. In our tests, r²SCAN's volumes for metals with moments on americium ran from 4 to 15% too large. In our tests against measurement, r²SCAN bound trivalent americium too weakly, by about 0.8 eV for each Am atom, and tetravalent by 0.4. So it can make americium divalent where it really isn't.", "The moments on americium are the spins alone, without the orbital moment. In trivalent americium, the usual kind, the orbital moment cancels the spin, so americium may really have no moment.", "Americium has no stable isotope, so this crystal is radioactive.", "DFT can miss strong correlation in the 5f bands of americium, so the real states at the Fermi level may be quite different.", "r²SCAN can give a metal moments that are too large, or that the real one lacks, and can choose the wrong order."], "caution": "Some of these results are doubtful; see the notes after them.", "values": {"formation_energy_eV_per_atom": -1.322, "energy_above_hull_meV_per_atom": 15, "cohesive_energy_eV_per_atom": 5.0, "band_gap_eV": 0.0, "states_at_fermi_level_per_eV_per_atom": 0.79, "unenhanced_sommerfeld_coefficient_mJ_per_K2_per_mol_of_atoms": 1.85, "density_g_per_cm3": 12.38, "volume_Å3_per_atom": 16.07, "magnetic_order": "ferromagnetic", "kind_of_order_is_decided_in_this_method": true, "net_moment_μB_per_formula_unit": 30.0, "formation_energy_with_spin_orbit_eV_per_atom": -1.416, "band_gap_with_spin_orbit_eV": 0.0, "states_at_fermi_level_with_spin_orbit_per_eV_per_atom": 1.07, "dimensions_of_bonding": 3, "is_polar": false, "nearest_neighbours_Å": {"Am–N": 2.41, "La–N": 2.62}, "neighbours": {"La": "6 N (4 at 2.62 and 2 at 2.63 Å) and 12 Am (8 at 3.57 and 4 at 3.58 Å) [LaN₆ octahedron]", "Am1": "6 N (2 at 2.41 and 4 at 2.55 Å), 10 Am (2 at 3.55, 4 at 3.57 and 4 at 3.58 Å) and 2 La at 3.57 Å [AmN₆ octahedron, angles 86 to 94°]", "Am2": "6 N (4 at 2.50 and 2 at 2.53 Å), 9 Am (2 at 3.56 and 7 at 3.57 Å) and 3 La at 3.57 Å [AmN₆ octahedron, angles 88 to 95°]", "Am3": "6 N (2 at 2.41, 2 at 2.54 and 2 at 2.55 Å), 10 Am at 3.55 to 3.61 Å and 2 La at 3.58 Å [AmN₆ octahedron, angles 88 to 94°]", "N1": "5 Am (1 at 2.41, 2 at 2.53 and 2 at 2.54 Å) and 1 La at 2.63 Å", "N2": "5 Am (1 at 2.41, 2 at 2.50 and 2 at 2.55 Å) and 1 La at 2.62 Å"}, "lowest_mixture_of_other_formulas": [{"formula": "AmN", "space_group": "Fm-3m", "share_of_atoms": 0.833, "formation_energy_eV_per_atom": -1.298, "structure_is_by_analogy": true}, {"formula": "LaN", "space_group": "I4mm", "share_of_atoms": 0.167, "formation_energy_eV_per_atom": -1.531, "structure_is_from": "our own calculations"}], "energy_above_that_mixture_meV_per_atom": 15}, "structure": {"cell": {"a": 6.182, "b": 10.71, "c": 6.179, "beta": 109.48}, "sites": [["La", "2a", 0, 0, 0], ["Am", "2d", 0, 0.5, 0.5], ["Am", "4g", 0, 0.3334, 0], ["Am", "4h", 0, 0.1684, 0.5], ["N", "4i", 0.2611, 0, 0.739], ["N", "8j", 0.2402, 0.325, 0.7455]], "relaxed_in": "r²SCAN", "before_relaxation": {"source": "a guess, made by putting other elements into another crystal's structure, with its cell estimated from like compounds, by learned potentials and a fit to DFT's volumes", "space_group": "C2/m", "cell": {"a": 6.152, "b": 10.636, "c": 6.145, "beta": 109.46}, "sites": [["La", "2a", 0, 0, 0], ["Am", "2d", 0, 0.5, 0.5], ["Am", "4g", 0, 0.3331, 0], ["Am", "4h", 0, 0.1666, 0.5], ["N", "4i", 0.2655, 0, 0.744], ["N", "8j", 0.2384, 0.3252, 0.7408]]}}, "notes_on_the_results": {"notes": ["Through its 6 N, La shares edges with 12 Am, and corners with 6 Am. Through their 6 N, Am1 and Am3 each share edges with 2 La and 10 Am, and corners with 2 La and 4 Am (Am–N–Am 175 to 176°). Through its 6 N, Am2 shares edges with 3 La and 9 Am, and corners with 6 Am (Am–N–Am 175 to 176°).", "The formation energy is relative to double hcp La, distorted double hcp Am (antiferromagnetic in r²SCAN, unlike the real metal) and N₂ molecules.", "The LaN in the mixture lies 12 meV per atom below a measured form, which is in space group Fm-3m (COD 1537959).", "The relaxed crystal is itself among the listed phases, one built by analogy with a form of LaPu₅N₆.", "Spin–orbit coupling's change in the states at the Fermi level is so large that it may come from a sharp peak in the density of states, and is then unreliable."]}, "run_times": {"relaxation_and_ground_state": ["r²SCAN single point (12 atoms, 60 k-points, spin-polarised): 79 s on 4 vCPUs (Intel Xeon).", "r²SCAN single point, 31 runs (spin-polarised): from 49 s (12 atoms, 288 k-points, light settings) to 5.5 min (24 atoms, 144 k-points, light settings) on 16 vCPUs, summing to 84 min.", "r²SCAN single point (24 atoms, 144 k-points, spin-polarised, light settings): 9.3 min on 32 vCPUs (Intel Xeon).", "r²SCAN relaxation, 3 runs (spin-polarised): from 4.0 min (12 atoms, 6×6×6 k-mesh, 7 steps) to 22 min (24 atoms, 108 k-points, 17 steps) on 16 vCPUs (Intel Xeon), summing to 36 min.", "r²SCAN single point with band energies, 2 runs (12 atoms, 8×8×8 k-mesh, spin-polarised): 2.2 min (bands at 306 k-points) and 3.4 min (bands at 5 k-points) on 16 vCPUs (Intel Xeon).", "r²SCAN single point with density of states (12 atoms, 5×5×5 k-mesh, 10×10×10 k-mesh for the density of states, spin-polarised): 74 s on 16 vCPUs (Intel Xeon).", "r²SCAN+SOC single point with density of states (12 atoms, 5×5×5 k-mesh, 10×10×10 k-mesh for the density of states): 9.1 min on 16 vCPUs (Intel Xeon).", "Together these used 42 vCPU-hours."]}}